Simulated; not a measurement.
{"formula": "NaGdCoWO6", "space_group": "P2_1", "property": "magnetic ground state among collinear orders", "method": {"name": "r²SCAN+U (U = 2.3 eV on Co and 3 eV on W)", "program": "dft", "known_error": "On oxides and halides with a U in our tests, it told rightly whether a magnet has a net moment or is an antiferromagnet in 158 of 184, missed measured ordered moments by 0.3 μB on average, and gave an order to 10 of 11 that really have none. Its competing phases and elements may have used one too. Put on one zero, their energies agreed within 0.13 meV per atom in nine of ten, but about one magnetic run in fifty ended in another state."}, "notes": ["The moments are spins alone, and a site's is that within a sphere whose radius is about 0.4 of its atom's shortest bond.", "A label such as O3 counts that element's sites, in the structure's order.", "The values with spin–orbit coupling rest on a further run, with no atom moved and the spins started along c. All the others leave it out.", "In our tests on oxides, the gap in r²SCAN with a U missed measured ones by 0.5 eV on average, and was about as often too wide as too narrow."], "caution": "Some of these results are doubtful; see the notes after them.", "structure": {"cell": {"a": 5.388, "b": 5.543, "c": 7.811, "beta": 90.28}, "sites": [["Na", "2a", 0.2457, 0, 0.0008], ["Gd", "2a", 0.2637, 0.0968, 0.5004], ["Co", "2a", 0.2501, 0.5419, 0.7519], ["W", "2a", 0.2409, 0.5374, 0.2334], ["O", "2a", 0.0479, 0.2195, 0.7802], ["O", "2a", 0.074, 0.2422, 0.2137], ["O", "2a", 0.1504, 0.5061, 0.4938], ["O", "2a", 0.3313, 0.5689, 0.011], ["O", "2a", 0.4412, 0.8125, 0.312], ["O", "2a", 0.4698, 0.8403, 0.6905]], "relaxed_in": "r²SCAN+U (U = 2.3 eV on Co and 3 eV on W)", "starting_structure": "a calculated one from the Open Quantum Materials Database"}, "values": {"magnetic_order": "antiferromagnetic", "kind_of_order_is_decided_in_this_method": true, "net_moment_μB_per_formula_unit": 0.0, "site_moments_μB": {"Gd": [6.86, -6.86], "Co": [2.61, -2.61], "O3": [0.03, -0.03], "O5": [0.03, -0.03], "O6": [0.03, -0.03]}, "with_spin_orbit": {"sizes_of_spin_moments_μB": {"Gd": 6.83, "Co": 2.61}}, "without_it_on_the_same_k_points": {"sizes_of_spin_moments_μB": {"Gd": 6.86, "Co": 2.61}}, "list_of_orders": [{"order": "the ground state's order (spins opposed in all of the Co–Co pairs at 5.39 Å, all at 5.46 Å, none at 5.48 Å, all at 5.51 Å, none at 5.52 Å, none at 5.54 Å and all of the Co–Gd pairs at 3.15 Å)", "energy_meV_per_magnetic_atom": -2.6}, {"order": "spins opposed in all of the Co–Co pairs at 5.39 Å, none at 5.46 Å, all at 5.48 Å, none at 5.51 Å, all at 5.52 Å, none at 5.54 Å and all of the Co–Gd pairs at 3.15 Å", "energy_meV_per_magnetic_atom": -2.4}, {"order": "spins opposed in all of the Co–Co pairs at 5.39 Å, all at 5.46 Å, none at 5.48 Å, none at 5.51 Å, all at 5.52 Å, none at 5.54 Å and all of the Co–Gd pairs at 3.15 Å", "energy_meV_per_magnetic_atom": -2.2}, {"order": "Co opposed to Gd (spins opposed in none of the Co–Co pairs at 5.39 Å, none at 5.46 Å, none at 5.48 Å, none at 5.51 Å, none at 5.52 Å, none at 5.54 Å and all of the Co–Gd pairs at 3.15 Å)", "energy_meV_per_magnetic_atom": -1.1}, {"order": "parallel spins", "energy_meV_per_magnetic_atom": 0}]}, "ground_state": {"method": "r²SCAN+U", "program": "dft", "energy_above_hull_meV_per_atom": 0}, "notes_on_the_results": {"notes": ["By their coarse meshes of k-points, the list's energies can be several meV off.", "Co spins are opposed in all of the Co–Co pairs at 5.39 Å and in all at 5.46 Å. Gd spins are parallel out to 3.76 Å, and opposed in all of the Gd–Gd pairs at 3.97 Å and in all at 5.39 Å. The spins form alternating (101) layers, 1.0 to 2.3 Å apart.", "This is the lowest state found from 18 collinear starts. The list's distances and energies, per Gd or Co atom, are from rougher runs with fewer k-points, on the structure relaxed from parallel spins. With the full k-points, and relaxed only where that promised a gain, this state lies 2.6 meV per Gd or Co atom below parallel spins. Relaxing this order promised next to no gain, so its structure is the one to which the parallel start relaxed. The list leaves out further states, from −2.1 up.", "The electrons with a U may settle in several states, and this is the lowest that a search found in this cell."]}}